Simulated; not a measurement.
{"material": "Fm-3m Cu(111) on Pnma Cr₃C(010)", "family": "joints between two conductors", "design": {"substrate": "Cr3C", "film": "Cu", "fit": 1}, "method": "One abrupt interface between two stoichiometric slabs in vacuum, at 0 K, with the film strained to the substrate. Indices are on the axes of each space group's standard setting. Each crystal was relaxed beforehand in r²SCAN+rVV10 in VASP. The learned potential PET-MAD ranked its faces and endings, and with D3 chose the arrangement, and but for magnetic metals and some other magnets set the film's thinning and inner displacements and each slab's far face, which DFT holds as they are. r²SCAN+rVV10 in our DFT code (PAW, 480 eV, dipole correction) relaxed up to 6 Å on each side of the interface, and the same atoms of each slab alone, for up to three pairs of endings. The values are those of the pair with the highest work of separation less the cost of its two cuts, which is the potential's less what the bare slabs gain in DFT.", "check_against_measurements": {"summary": "The works were compared with published values for 30 pairs. The 6 pairs of solid elements, whose values rest on estimated surface energies, were 0.27 J/m² off (root mean square), but the 24 of a metal on a carbide, nitride or boride, mostly measured as liquid drops and then raised by 28% (the median by which the solid metals' calculated surface energies exceed their liquids' measured surface tensions), were 1.3 J/m² too high on average, and their differences hardly beat predicting none (1.15 against 1.26 J/m²). The work functions of 41 faces, nearly all of elements, were 0.31 eV off, and 0.11 eV too low on average. Works between other compounds, and the distance, are unchecked. About a fifth of the library was added after this comparison: most of its magnets, ordered alloys and semimetals, every crystal of over 24 atoms, and those with Pr, Nd or a noble gas.", "properties": {"work of separation": {"bar": "missed, with an error in a change of 1.18 J/m², against a bar of 0.45 and 1.44 for predicting no change", "least_change_taken_as_resolved": "1.45 J/m²"}, "contact potential": {"bar": "missed, with an error in a change of 0.41 eV, against a bar of 0.30 and 0.82 for predicting no change", "least_change_taken_as_resolved": "0.45 eV"}}}, "warnings": ["Nothing tests how far the two crystals would react in time, or whether this interface could be grown. Other faces, endings or oxygen contents can give very different values."], "substrate": {"formula": "Cr3C", "space_group": "Pnma", "lattice_lengths_A": [5.187, 6.558, 4.47], "face": "(010)", "cells_in_the_ending": 1, "outer_planes_before_relaxing": "Cr₂, Cr₂ at 0.7 Å, Cr₂C₂ at 2.0 Å", "on_the_relaxed_bare_face": "each element's outermost atom lies at a depth of 0.0 Å for Cr and 1.9 Å for C", "bare_work_function_eV": 4.73}, "film": {"formula": "Cu", "space_group": "Fm-3m", "lattice_lengths_A": [3.569, 3.569, 3.569], "face": "(111)", "cells_in_the_ending": 1, "outer_planes_before_relaxing": "Cu, Cu at 2.1 Å", "note": "The lattice lengths are the unstrained crystal's, and the bare levels the strained film's.", "bare_work_function_eV": 4.79}, "fit": "4 cells of Cu(111) on 1 of Cr₃C(010), with [1-21] along [001], in 23.2 Å² and 56 atoms; the film is strained by +2.8% and +2.2% in the plane and −1.7% along its normal", "values": {"work_of_separation_J_per_m2": 4.38, "shortest_distance_across_A": 2.4, "contact_potential_eV": 0.06}, "standard_errors": {}, "definitions": {"work_of_separation_J_per_m2": "The energy to part the interface into two relaxed slabs, with the film still strained.", "shortest_distance_across_A": "The shortest distance between an atom of the substrate and one of the film.", "contact_potential_eV": "The film's work function less the substrate's, on the bare faces that join."}, "search": ["the learned potential PET-MAD, with D3's dispersion, relaxed 30 placings of 3 pairs of endings, and has a work of separation of 4.47 J/m² for this one", "Cr₃C ends, before relaxing and in one cell of its face, in Cr₂, Cr₂ at 0.7 Å, Cr₂C₂ at 2.0 Å"], "other_endings": ["in the same DFT with Cr₃C ending in Cr₂, Cr₂C₂ at 1.3 Å, Cr₂ at 2.6 Å, which ranks 0.56 J/m² behind: contact potential +0.48 eV and work of separation 4.09 J/m², with a bare work function of 4.31 eV for Cr₃C and Cu–Cr nearest across (its joined cell's furthest atom, of Cu, moved 0.77 Å)", "in the same DFT with Cr₃C ending in Cr₂C₂, Cr₂ at 1.3 Å, Cr₂ at 2.0 Å, which ranks 1.46 J/m² behind: contact potential +0.79 eV and work of separation 2.96 J/m², with a bare work function of 4.00 eV for Cr₃C and Cu–C nearest across (its joined cell's furthest atom, of Cu, moved 0.67 Å)"], "bonding": "shortest distance across 2.40 Å (Cu–Cr, the film's atom first); contacts within 1.17 times their covalent radii and 0.7 Å of both atoms' shortest: Cu–Cr 51.8 per nm² at 2.40–3.02 Å", "structure": {"cell_A": [[4.47, 0.0, 0.0], [0.0, 5.187, 0.0], [0.0, 0.0, 38.4]], "symbols": "Cr Cr C C Cr Cr Cr Cr Cr Cr C C Cr Cr Cr Cr Cr Cr C C Cr Cr Cr Cr Cr Cr C C Cr Cr Cr Cr Cu Cu Cu Cu Cu Cu Cu Cu Cu Cu Cu Cu Cu Cu Cu Cu Cu Cu Cu Cu Cu Cu Cu Cu", "substrate_atoms": 32, "positions_from_the_learned_potential_A": [[3.82, 5.1, 7.45], [2.88, 2.51, 7.46], [0.19, 3.29, 7.48], [2.04, 0.69, 7.48], [0.68, 1.66, 8.47], [1.55, 4.25, 8.47], [3.76, 3.51, 9.35], [2.95, 0.91, 9.35], [0.71, 0.16, 10.55], [1.53, 2.75, 10.55], [4.18, 1.93, 10.59], [2.53, 4.52, 10.59], [2.95, 0.9, 11.86], [3.76, 3.5, 11.86], [1.52, 4.28, 12.58], [0.71, 1.69, 12.58], [3.78, 5.06, 13.86], [2.92, 2.46, 13.86], [0.32, 3.25, 13.86], [1.92, 0.65, 13.86], [0.67, 1.68, 15.08], [1.57, 4.27, 15.08], [3.8, 3.54, 15.91], [2.91, 0.95, 15.91], [0.68, 0.19, 17.12], [1.55, 2.78, 17.11], [4.15, 1.97, 17.14], [2.55, 4.55, 17.13], [3.03, 0.87, 18.45], [3.66, 3.48, 18.48], [1.25, 4.52, 19.0], [0.96, 1.92, 18.98], [3.68, 3.34, 30.95], [4.42, 2.04, 28.96], [2.93, 2.05, 26.96], [3.66, 3.34, 24.97], [4.37, 2.04, 22.98], [2.9, 2.11, 20.74], [3.68, 0.75, 30.95], [4.42, 4.64, 28.96], [2.93, 4.64, 26.96], [3.66, 0.75, 24.97], [4.38, 4.63, 23.0], [2.97, 4.7, 20.82], [1.44, 4.64, 30.95], [2.18, 3.34, 28.96], [0.69, 3.35, 26.96], [1.44, 4.65, 24.94], [2.19, 3.36, 22.9], [0.6, 3.32, 21.03], [1.44, 2.05, 30.95], [2.18, 0.75, 28.96], [0.69, 0.75, 26.96], [1.44, 2.05, 24.94], [2.2, 0.77, 22.92], [0.66, 0.71, 21.05]], "relaxed_positions_A": [[3.82, 5.1, 7.45], [2.88, 2.51, 7.46], [0.19, 3.29, 7.48], [2.04, 0.69, 7.48], [0.68, 1.66, 8.47], [1.55, 4.25, 8.47], [3.76, 3.51, 9.35], [2.95, 0.91, 9.35], [0.71, 0.16, 10.55], [1.53, 2.75, 10.55], [4.18, 1.93, 10.59], [2.53, 4.52, 10.59], [2.95, 0.9, 11.86], [3.76, 3.5, 11.86], [1.52, 4.28, 12.58], [0.71, 1.69, 12.58], [3.78, 5.06, 13.86], [2.92, 2.46, 13.86], [0.32, 3.25, 13.86], [1.92, 0.65, 13.86], [0.7, 1.69, 15.11], [1.53, 4.28, 15.11], [3.74, 3.51, 15.89], [2.94, 0.92, 15.88], [0.67, 0.15, 17.11], [1.52, 2.74, 17.12], [4.13, 1.95, 17.15], [2.53, 4.53, 17.14], [3.01, 0.85, 18.44], [3.64, 3.46, 18.47], [1.17, 4.5, 19.03], [0.98, 1.89, 19.02], [3.72, 3.32, 30.99], [4.46, 2.02, 29.0], [2.97, 2.03, 27.0], [3.71, 3.32, 24.99], [4.43, 2.02, 23.0], [2.96, 2.09, 20.71], [3.72, 0.73, 30.99], [4.46, 4.62, 29.0], [2.97, 4.62, 27.0], [3.72, 0.73, 25.0], [4.43, 4.61, 23.01], [3.04, 4.69, 20.78], [1.48, 4.62, 30.99], [2.22, 3.32, 29.0], [0.73, 3.33, 27.0], [1.5, 4.63, 24.97], [2.25, 3.34, 22.91], [0.68, 3.29, 21.06], [1.48, 2.02, 30.99], [2.22, 0.73, 29.0], [0.73, 0.73, 27.0], [1.49, 2.04, 24.97], [2.26, 0.75, 22.93], [0.74, 0.69, 21.08]], "largest_force_eV_per_A": 0.045}, "run_times": ["structure search with the learned potential PET-MAD and D3 (56 atoms): 159 s on 16 vCPUs (AMD EPYC).", "r²SCAN+rVV10 relaxation of a slab in our DFT code, 7 runs (24 to 56 atoms): 45 to 185 s each on 16 vCPUs (AMD EPYC, Intel Xeon).", "r²SCAN+rVV10 single point of a slab in our DFT code, 7 runs (24 to 56 atoms): 23 to 120 s each on 16 vCPUs (AMD EPYC)."]}